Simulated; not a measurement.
{"formula": "CoZr3S6", "space_group": "R-3", "property": "magnetic moments under pressure", "method": {"name": "r²SCAN, from cells of slightly less and more volume with the shape and atoms relaxed, at 0 K", "program": "dft", "known_error": "In our tests of r²SCAN on three strongly magnetic metals, the net moment's fall with pressure was within 12% of the measured one in two of them, but three times too small in YFe₂, and in 29 crystals whose d ln m/d ln V was 1 or more, another meta-GGA found no magnetic order in half, and typically differed by a factor of two in the rest."}, "notes": ["The remaining notes are on the crystal's structure and ground state.", "Without a U, r²SCAN can turn an insulating sulfide or selenide with moments into a metal, as r²SCAN did GaV₄S₈ in our tests, though most such metals had no gap in HSE06 either.", "r²SCAN can give a metal moments that are too large, or that the real one lacks, and can choose the wrong order.", "r²SCAN puts the magnetic metals Cr, Fe and Co too low in energy beside many of their compounds, so this crystal's energy above the hull may be too high."], "caution": "The crystal's structure or ground state is in some doubt; see the notes after the results.", "structure": {"cell": {"a": 6.27, "c": 17.457}, "sites": [["Co", "3a", 0, 0, 0], ["Zr", "3b", 0, 0, 0.5], ["Zr", "6c", 0, 0, 0.1711], ["S", "18f", 0.0044, 0.3275, 0.0801]], "relaxed_in": "r²SCAN", "starting_structure": "a guess, made by putting other elements into a known structure and scaling its cell"}, "values": {"log_moment_slope_with_log_volume": 0.52, "hydrostatic_bulk_modulus_GPa": 66.3}, "ground_state": {"method": "r²SCAN", "program": "dft", "energy_above_hull_meV_per_atom": 23, "magnetic_order": "ferromagnetic", "kind_of_order_is_decided_in_this_method": false}, "notes_on_the_results": {"notes": ["With 2% less and more volume (steps of 0.02 in ln V), and the shape and atoms relaxed, in the same magnetic order, the pressure changes by +1.40 and −1.25 GPa, which is a bulk modulus of 66.3 GPa. Each 1% of volume changes a by 0.28% and c by 0.44%.", "The integral of the spin density's size, which is 0.24 μB per atom, changes by −1.11% when squeezed and by +0.95% when stretched, so d ln m/d ln V is 0.52. The net moment changes by −0.015 and +0.016 μB per formula unit.", "The remaining notes are on the crystal's structure and ground state.", "The magnetic order is undecided, since the lowest states are too close to rank with confidence."]}, "run_times": {"this_property": ["r²SCAN relaxation in a fixed cell, 5 runs (10 atoms, 448 k-points, spin-polarised): from 18 s (2 steps) to 49 s (3 steps) on 16 vCPUs (Intel Xeon), summing to 2.5 min."]}}